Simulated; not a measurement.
{"formula": "YNi", "space_group": "Cmcm", "property": "relaxed structure and formation energy", "method": {"name": "r²SCAN", "program": "dft", "known_error": "On alloys and other crystals with few anions or none in our tests, it missed measured formation enthalpies by 0.05 eV per atom and volumes by 1.5% on average. Its competing phases and elements may have used any of our builds. Put on one zero, their energies agreed within 0.13 meV per atom in nine of ten, but about one magnetic run in fifty ended in another state."}, "notes": ["A learned potential took the relaxation's first steps, and DFT finished it. No distortion of lower symmetry was looked for, except any that an order of spins or orbitals brings, so the crystal may be unstable against one.", "The hull is built from a list of measured and predicted phases of these elements, in the same method. Most of those were relaxed by a learned potential and then loosely by DFT, which in a few left the potential's cell as it was.", "In our tests the cohesive energies of 22 transition metals missed by 0.4 eV per atom on average, and a compound carries its elements' errors in proportion.", "The states at the Fermi level are averaged over about 0.1 eV.", "The formation energy is relative to hcp Y (ferromagnetic in r²SCAN, unlike the real metal; the moments lower that metal by about 40 meV per Y atom) and ferromagnetic fcc Ni."], "values": {"formation_energy_eV_per_atom": -0.371, "energy_above_hull_meV_per_atom": 0, "cohesive_energy_eV_per_atom": 4.76, "band_gap_eV": 0.0, "states_at_fermi_level_per_eV_per_atom": 0.74, "unenhanced_sommerfeld_coefficient_mJ_per_K2_per_mol_of_atoms": 1.75, "density_g_per_cm3": 6.1, "volume_Å3_per_atom": 20.1, "magnetic_order": "none", "dimensions_of_bonding": 3, "is_polar": false, "nearest_neighbours_Å": {"Ni–Ni": 2.48, "Y–Ni": 2.88}, "neighbours": {"Y": "7 Ni (6 at 2.88 and 1 at 3.03 Å) and 6 Y (2 at 3.54 and 4 at 3.61 Å)", "Ni": "2 Ni at 2.48 Å (110° apart) and 7 Y (6 at 2.88 and 1 at 3.03 Å)"}, "lowest_mixture_of_other_formulas": [{"formula": "Y5Ni6", "space_group": "Cmmm", "share_of_atoms": 0.688, "formation_energy_eV_per_atom": -0.367, "structure_is_from": "Alexandria"}, {"formula": "Y3Ni2", "space_group": "P4_12_12", "share_of_atoms": 0.312, "formation_energy_eV_per_atom": -0.305, "structure_is_from": "the Materials Project"}], "energy_above_that_mixture_meV_per_atom": -24}, "measured": ["Measured on YNi (Pnma): volume 20.34 Å³/atom (diffraction)."], "structure": {"cell": {"a": 3.818, "b": 10.369, "c": 4.062}, "sites": [["Y", "4c", 0, 0.1397, 0.25], ["Ni", "4c", 0, 0.4317, 0.25]], "relaxed_in": "r²SCAN", "before_relaxation": {"source": "a calculated one from the Alexandria database", "space_group": "Cmcm", "cell": {"a": 3.733, "b": 10.221, "c": 4.243}, "sites": [["Y", "4c", 0, 0.1395, 0.25], ["Ni", "4c", 0, 0.4287, 0.25]]}}, "notes_on_the_results": {"notes": ["Another structure of this formula, a measured one (COD 2106095) in space group Pnma, lies 3 meV per atom below the crystal, which counts as a tie, and has nearly the same volume.", "The relaxed crystal is itself among the listed phases, one built by analogy with a form of TbNi.", "No lower state came from starting with parallel or opposed spins."]}, "run_times": {"relaxation_and_ground_state": ["The learned potential PET-OMat, first guess at the structure, which DFT may not use (4 atoms): 8 s on 4 vCPUs (Intel Xeon).", "r²SCAN single point, 9 runs: from 6 s (4 atoms, 420 k-points, light settings) to 17 s (8 atoms, 210 k-points, spin-polarised, light settings) on 4 vCPUs (AMD EPYC), summing to 1.7 min.", "r²SCAN single point, 2 runs (8 atoms, 270 k-points, spin-polarised, light settings): 11 to 16 s each on 16 vCPUs (AMD EPYC).", "r²SCAN relaxation (4 atoms, 480 k-points, 6 steps): 17 s on 4 vCPUs (AMD EPYC).", "r²SCAN relaxation (4 atoms, 2,560 k-points, 6 steps): 20 s on 16 vCPUs (AMD EPYC).", "r²SCAN single point with band energies (4 atoms, 560 k-points, bands at 428 k-points): 13 s on 4 vCPUs (AMD EPYC).", "Together these used 22 vCPU-minutes."]}}